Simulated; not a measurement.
{"formula": "CaZn7O8", "space_group": "P3m1", "property": "refractive index and optical absorption", "method": {"name": "r²SCAN by independent particles, moved to HSE06's gap, without excitons, local fields, phonons or spin–orbit coupling", "program": "dft", "known_error": "In our tests on 54 crystals with direct gaps over 1.2 eV, it missed the refractive index measured below the gap by 3% on average, while Abbe numbers were about a quarter too high, and absorption near the edge was often only half the measured."}, "notes": ["The onsets share the error of HSE06's gap. In our tests on 31 oxides and halides of Zn, Cd, Ga, In, Ge, Sn or Sb, HSE06's gap was nearly always narrower than the measured one, by 0.55 eV on average.", "The remaining notes are on the crystal's structure and ground state.", "The gap of an oxide of Zn, Cd, In or tetravalent Sn in r²SCAN is often half the real one."], "values": {"refractive_index_at_long_wavelengths": 1.92, "electronic_permittivity": 3.67, "refractive_index_at_589_nm": 1.99, "refractive_index_at_589_nm_by_polarisation": {"across c": 2.0, "along c": 1.99}, "birefringence_at_long_wavelengths": 0.007, "birefringence_at_589_nm": 0.009, "abbe_number": 11, "onset_of_direct_absorption_at_1_per_μm_eV": 2.83, "onset_above_band_gap_eV": 0.01, "onset_of_direct_absorption_at_10_per_μm_eV": 3.47, "direct_absorption_at_589_nm_per_μm": 0, "efficiency_of_an_ideal_solar_cell_0.5_μm_thick_by_direct_absorption_percent": 6.7}, "structure": {"cell": {"a": 6.602, "c": 5.25}, "sites": [["Ca", "1a", 0, 0, 0], ["Zn", "1b", "1/3", "2/3", 0.4976], ["Zn", "3d", 0.5001, 0.4999, 0.9967], ["Zn", "3d", 0.8285, 0.1715, 0.5012], ["O", "1a", 0, 0, 0.4307], ["O", "1b", "1/3", "2/3", 0.8796], ["O", "3d", 0.4987, 0.5013, 0.3764], ["O", "3d", 0.8196, 0.1804, 0.873]], "relaxed_in": "r²SCAN", "starting_structure": "a calculated one, made by putting other elements into a structure from the Materials Project or the Crystallography Open Database and relaxing it with the learned potential PET-OMat"}, "ground_state": {"method": "r²SCAN", "program": "dft", "energy_above_hull_meV_per_atom": 39, "magnetic_order": "none"}, "notes_on_the_results": {"notes": ["Every transition is moved up by 1.26 eV, which makes the least direct gap 2.82 eV, as in HSE06. That is also its band gap.", "The transition across r²SCAN's least direct gap, at Γ, is allowed: its Kane energy 2|p|²/m is 3.2 eV, as a mean over polarisations (4.9 across c and 0.00 along c). That is summed over the 2 transitions within about 0.03 eV of the lowest. Another strong transition lies only 0.03 eV higher, and isn't counted.", "The polarisations' onsets lie close together: their spread, from where one reaches 1 per μm to where all do, is 0.03 eV.", "Up to 10 eV, the mean ε₂, smoothed, has peaks of 1.3 at 5.3 eV and 3.2 at 9.6 eV.", "Sunlight (AM1.5G) offers 3.0 mA/cm² above the band gap of 2.82 eV, of which a film 500 nm thick on a mirror, with no reflection at its front, absorbs 2.9. With only the radiative loss of a perfect absorber with that gap, a film's efficiency would be 6.7%."]}, "run_times": {"this_property": ["HSE06 single point (16 atoms, 60 k-points): 31 s on 16 vCPUs (AMD EPYC).", "r²SCAN single point with independent-particle optics, 2 runs (16 atoms, 150 k-points): 16 s (1 k-point for the optics, 28 empty bands) and 6.6 min (50 empty bands) on 4 vCPUs (AMD EPYC).", "Together these used 36 vCPU-minutes."]}}